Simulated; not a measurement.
{"formula": "YbPtIn", "space_group": "P-62m", "property": "optical response and colour of a metal", "method": {"name": "r²SCAN", "program": "dft", "known_error": "In our tests on 21 metals, its reflectance near 633 nm missed the measured one by 4 percentage points in the median, but by 19 to 28 in copper, TiN and AuAl₂, and in an earlier test by 38 in VN."}, "notes": ["The spectrum is that of independent particles, without local fields or spin–orbit coupling. The free electrons' damping isn't calculated, but taken as 0.1 eV. The transitions between bands are smeared by 0.1 eV, and their lifetimes, which would smooth peaks and dips, are left out.", "A reflectance is a flat surface's at normal incidence, and the colour is that of its mirror reflection in daylight. They and ε are means over polarisations. The film is free-standing and has that mean ε, and the sunlight is AM1.5G. The sphere is far smaller than the wavelength, and a value for a range is a mean over photon energy. The dip is the lowest clear local minimum from 390 to 750 nm, and its place is only rough.", "Correlation, which makes the electrons of a narrow f band heavier, is left out, so the real plasma energies are probably lower. r²SCAN misplaces the f levels of Yb, so the transitions from or to them are unreliable.", "The lowest plasmon is taken as the first energy at which ε₁ rises through zero with an ε₂ under 2, or under 5 if that zero is sharp. The strongest peak of energy loss can lie far higher.", "The remaining notes are on the crystal's structure and ground state.", "r²SCAN binds trivalent Yb too weakly, by about 0.6 eV for each Yb atom beyond its usual error, and divalent YbCl₂ by 0.4, in our tests against measurement. It also puts Yb's filled 4f levels too high, which narrows the gap of a compound of divalent Yb or closes it."], "caution": "The crystal's structure or ground state is in some doubt; see the notes after the results.", "structure": {"cell": {"a": 7.514, "c": 3.981}, "sites": [["Yb", "3f", 0.4061, 0, 0], ["Pt", "1a", 0, 0, 0], ["Pt", "2d", "1/3", "2/3", 0.5], ["In", "3g", 0.7412, 0, 0.5]], "relaxed_in": "r²SCAN", "starting_structure": "a calculated one from the Materials Project"}, "values": {"unscreened_plasma_energy_of_free_electrons_eV": 2.89, "least_unscreened_plasma_energy_over_polarisations_eV": 2.57, "polarisation_of_plasmon_and_onset": "along c", "lowest_plasmon_eV": 7.8, "interband_onset_eV": null, "reflectance_percent": {"450 nm": 44, "550 nm": 50, "633 nm": 59, "650 nm": 59}, "permittivity_at_633_nm": {"ε1": -7.5, "ε2": 15}, "dip_in_reflectance": {"wavelength_nm": 530, "reflectance_percent": 49}, "interband_ε2": {"0.5 eV": 90, "0.75 eV": 73, "1 eV": 47, "1.25 eV": 27, "1.5 eV": 18, "2 eV": 14, "3 eV": 11, "5 eV": 6.1}, "plasmonic_quality_−ε1/ε2_at_633_nm": 0.51, "colour_CIELAB": {"L*": 78, "a*": 2, "b*": 7, "C*": 8}, "sunlight_absorbed_by_an_opaque_piece_percent": 38, "daylight_through_a_10_nm_film_percent": 35, "width_of_hyperbolic_range_eV": 0.0, "absorption_of_a_small_sphere_in_water_um2_per_um3": {"400 to 700 nm": 22, "700 to 1350 nm": 5.5}, "mean_interband_ε2_from_800_to_2500_nm": 49}, "ground_state": {"method": "r²SCAN", "program": "dft", "energy_above_hull_meV_per_atom": 0, "magnetic_order": "none"}, "notes_on_the_results": {"notes": ["The free electrons' plasma energy is 2.89 eV (2.6 across c and 3.4 along c). The plasmon is given for light polarised along c, where the crystal conducts best. That polarisation's ε₁ first rises through zero at 2.10 eV, but with an ε₂ of 9.2 that is too damped to count as a plasmon. The lowest zero that is sharp, or has little loss, is the plasmon at 7.80 eV. By axis, the lowest plasmons are: none under 8 eV (a zero at 2.82 eV is too damped) across c and 7.80 eV (a zero at 2.10 eV is too damped) along c.", "For light polarised along c, the ε₂ of the transitions between bands is already over 1 at 0.3 eV, the lowest energy that is looked at, so no onset is given. A clear window, in which it stays under 1 just above the plasmon, is looked for only where the plasmon lies under 5 eV.", "At 633 nm, by axis, ε is −10 + 17i across c and −1.6 + 10i along c. Depending on the polarisation, it reflects 66% across c and 46% along c, a contrast of 19 points by the unrounded values.", "The absorption of a small sphere of it in water has no strong, clear peak between 0.5 and 5 eV, but rises to 85 μm² per μm³ by 5 eV. The sphere's plasmon needs ε₁ near −3.5 and a small ε₂.", "From 2.11 eV to 2.54 eV, ε₁ is negative for one polarisation and positive for another, and that is the widest of several such stretches. But to count as hyperbolic it has to be larger in size than ε₂ in both, and no such range is 0.05 eV wide. Within that stretch it comes nearest at 2.27 eV, where ε is −5.5 + 11i across c and 5.0 + 9.7i along c.", "The remaining notes are on the crystal's structure and ground state.", "Spin–orbit coupling takes the ground state's density of states at the Fermi level from 0.88 to 1.66 per eV per atom. So large a change may come from a sharp peak, and is then unreliable."]}, "run_times": {"this_property": ["r²SCAN single point with independent-particle optics (9 atoms, 396 k-points, 86 empty bands): 53 min on 4 vCPUs (AMD EPYC)."]}}